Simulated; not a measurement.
{"material": "amorphous Ti₀.₆Zr₀.₄O₂ on InGaAs₂", "family": "amorphous insulators on silicon, germanium and other cubic channels", "design": {"channel": "InGaAs2", "host": "Ti", "guest": "Zr", "share": 0.4, "nitrogen": 0}, "what": "one periodic stack of amorphous Ti₀.₆Zr₀.₄O₂ and InGaAs₂(001), with two interfaces", "formula": "Ga24In24Ti28Zr19As40O106", "method": "A stack is periodic, with two abrupt interfaces on InGaAs₂(001), and has no native oxide, interlayer, hydrogen or fixed charge. Both of the channel's faces end in Ga and In. The insulator has just enough extra anions to take the electrons of the faces' cut bonds. The channel is an unstrained, ordered cell of eight atoms, and not a random alloy. The insulator was melted and quenched between the faces by the learned potential PET-MAD, with every mass set to 25 u, under restraints that keep the channel whole, its back bonds free of anions, the anions apart and the film unpolarised. Then r²SCAN relaxed it for up to about eight steps at one k-point, with the channel's inner planes held, and lined up the two sides by the potentials at their atoms. The insulator's edges are medians over 6 cells of the glass alone, which PET-MAD quenched and r²SCAN relaxed. They are from PBE0 with 1/ε∞ of exact exchange, in one snapshot of PET-MAD's zero-point and 300 K vibrations. The channel's edges are HSE06's at r²SCAN's lattice, with the valence edge raised as spin–orbit coupling raises r²SCAN's. The code is our DFT code, but for the channel's lattice and spin–orbit shift and the glass's ε∞, which are VASP's.", "check_against_measurements": {"summary": "This method failed its check, against internal photoemission from one group on 12 channels and photoemission from seven groups on silicon. Between channels, a change in the insulator's conduction edge over the channel's valence edge was 0.68 eV off (root mean square), where 0.5 was allowed and predicting no change gives 0.70. A change of insulator was 0.69 eV off for electrons, against 0.64, and 0.87 for holes, against 0.92. Without silica, both were about twice as far off as predicting no change. Against internal photoemission, the conduction edges of insulators other than silica lay 0.5 eV too low on silicon, on average, and 0.5 eV too high on germanium. Barriers for holes were 0.7 eV too high on average, and Al₂O₃'s and HfO₂'s on silicon 0.9 to 2.3 eV too high. Nine of the alloy channels weren't compared, SiGe among them. The channel's gap, which the barrier for electrons subtracts, is unchecked, as are the density, the permittivity and the bonds.", "properties": {}}, "caveats": ["The potential feels no long-range field, and it sets where the ions near the interface end up, and so the interface's dipole. Melting eight pairs again in r²SCAN moved their mean barriers by up to 0.7 eV, and the standard errors leave that out.", "A stack has a gap if r²SCAN gives it over 0.3 eV at its one k-point. The others are averaged in, and the mean is unsound if they are the majority.", "By our own rule, a cell is partly crystallised if its cations' strongest Bragg peak is over half a perfect crystal's. Glassy ones have 0.15 to 0.4 of it, and some lie between.", "The hybrid's gaps of these glasses can miss those of real films by about 2 eV either way. Silica's is 9.9 eV against a measured 8.9 (Afanas'ev and Stesmans, 2000)."], "this_stack": {"electron_barrier_ev": 1.791, "hole_barrier_ev": 2.658, "r2scan_gap_at_one_k_point_ev": 1.539}, "mean_of_all_stacks": {"electron_barrier_ev": 1.764, "hole_barrier_ev": 2.683, "percent_with_a_gap": 100.0}, "partly_crystallised": false, "strongest_bragg_peak_of_the_cations": 0.285, "mean_atom_of_the_channel_faces": {"bonds_to_insulator_anions": 1.938, "bonds_to_insulator_cations": 0.125, "bonds_along_the_face": 0.0, "share_with_under_four_bonds": 0.125}, "largest_force_left_ev_angstrom": 0.079, "quench_ps": 14.4, "structure_from_learned_potential": {"lattice_angstrom": [[11.782, 0.0, 0.0], [0.0, 11.782, 0.0], [0.0, 0.0, 31.057]], "sites_fractional": [["Ga", 0.0282, 0.0305, 0.4605], ["In", 0.2168, 0.2233, 0.5013], ["Ga", 0.0026, 0.4975, 0.4747], ["In", 0.268, 0.7635, 0.4731], ["Ga", 0.4709, 0.9756, 0.4618], ["In", 0.7809, 0.2998, 0.4818], ["Ga", 0.5206, 0.5238, 0.4775], ["In", 0.7439, 0.7318, 0.4688], ["As", 0.1243, 0.361, 0.435], ["As", 0.3741, 0.1392, 0.4327], ["As", 0.1176, 0.87, 0.4254], ["As", 0.3907, 0.6263, 0.4267], ["As", 0.6204, 0.3824, 0.4305], ["As", 0.8798, 0.1433, 0.429], ["As", 0.6221, 0.8744, 0.4246], ["As", 0.8901, 0.6197, 0.4243], ["Ga", 0.0065, 0.2557, 0.3809], ["In", 0.2565, 0.0069, 0.38], ["Ga", 0.0001, 0.748, 0.3782], ["In", 0.2479, 0.4944, 0.3831], ["Ga", 0.5002, 0.249, 0.3825], ["In", 0.7549, 0.0077, 0.3795], ["Ga", 0.5002, 0.7495, 0.3781], ["In", 0.7485, 0.499, 0.3787], ["As", 0.1151, 0.125, 0.3319], ["As", 0.385, 0.375, 0.3319], ["As", 0.1151, 0.625, 0.3319], ["As", 0.385, 0.875, 0.3319], ["As", 0.6151, 0.125, 0.3319], ["As", 0.885, 0.375, 0.3319], ["As", 0.6151, 0.625, 0.3319], ["As", 0.885, 0.875, 0.3319], ["Ga", 0.0, 0.0, 0.2845], ["In", 0.25, 0.25, 0.2845], ["Ga", 0.0, 0.5, 0.2845], ["In", 0.25, 0.75, 0.2845], ["Ga", 0.5, 0.0, 0.2845], ["In", 0.75, 0.25, 0.2845], ["Ga", 0.5, 0.5, 0.2845], ["In", 0.75, 0.75, 0.2845], ["As", 0.1151, 0.375, 0.2371], ["As", 0.385, 0.125, 0.2371], ["As", 0.1151, 0.875, 0.2371], ["As", 0.385, 0.625, 0.2371], ["As", 0.6151, 0.375, 0.2371], ["As", 0.885, 0.125, 0.2371], ["As", 0.6151, 0.875, 0.2371], ["As", 0.885, 0.625, 0.2371], ["Ga", 0.0, 0.25, 0.1897], ["In", 0.25, 0.0, 0.1897], ["Ga", 0.0, 0.75, 0.1897], ["In", 0.25, 0.5, 0.1897], ["Ga", 0.5, 0.25, 0.1897], ["In", 0.75, 0.0, 0.1897], ["Ga", 0.5, 0.75, 0.1897], ["In", 0.75, 0.5, 0.1897], ["As", 0.1151, 0.125, 0.1423], ["As", 0.385, 0.375, 0.1423], ["As", 0.1151, 0.625, 0.1423], ["As", 0.385, 0.875, 0.1423], ["As", 0.6151, 0.125, 0.1423], ["As", 0.885, 0.375, 0.1423], ["As", 0.6151, 0.625, 0.1423], ["As", 0.885, 0.875, 0.1423], ["Ga", 0.9952, 0.005, 0.0935], ["In", 0.2472, 0.2549, 0.0905], ["Ga", 0.998, 0.4987, 0.0907], ["In", 0.2429, 0.7553, 0.0959], ["Ga", 0.4985, 0.0003, 0.0977], ["In", 0.7479, 0.2571, 0.0931], ["Ga", 0.4947, 0.4994, 0.0945], ["In", 0.752, 0.7517, 0.0937], ["As", 0.1167, 0.3848, 0.0387], ["As", 0.3883, 0.1171, 0.0495], ["As", 0.1124, 0.8791, 0.0466], ["As", 0.3723, 0.6258, 0.0497], ["As", 0.6047, 0.3765, 0.0443], ["As", 0.8869, 0.1358, 0.0445], ["As", 0.6135, 0.8838, 0.0497], ["As", 0.8775, 0.6264, 0.0412], ["Ga", 0.0141, 0.244, 0.9919], ["In", 0.272, 0.9786, 0.0015], ["Ga", 0.0098, 0.7482, 0.998], ["In", 0.2362, 0.5373, 0.9912], ["Ga", 0.4994, 0.2329, 0.9976], ["In", 0.7116, 0.045, 0.0057], ["Ga", 0.4813, 0.7638, 0.0087], ["In", 0.7001, 0.5378, 0.9994], ["O", 0.584, 0.8386, 0.812], ["O", 0.7792, 0.9149, 0.7857], ["Ti", 0.1718, 0.0052, 0.6584], ["O", 0.6711, 0.0828, 0.7434], ["Ti", 0.8501, 0.0539, 0.8189], ["O", 0.9347, 0.3005, 0.9457], ["O", 0.6847, 0.21, 0.5236], ["Ti", 0.9618, 0.1338, 0.7188], ["O", 0.5571, 0.4258, 0.8227], ["O", 0.3285, 0.3052, 0.7364], ["O", 0.7213, 0.6711, 0.8665], ["Zr", 0.2045, 0.1868, 0.7533], ["O", 0.7726, 0.0076, 0.9439], ["O", 0.0441, 0.5059, 0.5817], ["O", 0.8136, 0.454, 0.8642], ["O", 0.4959, 0.4833, 0.6494], ["O", 0.1798, 0.5962, 0.8643], ["Zr", 0.4245, 0.4602, 0.5832], ["O", 0.3117, 0.4908, 0.9337], ["O", 0.7055, 0.2029, 0.643], ["Ti", 0.3501, 0.5838, 0.8792], ["O", 0.5291, 0.8068, 0.9102], ["Zr", 0.6161, 0.9333, 0.6028], ["O", 0.8679, 0.2713, 0.7099], ["O", 0.5308, 0.0561, 0.8819], ["Ti", 0.6257, 0.4806, 0.772], ["O", 0.8638, 0.7268, 0.8101], ["O", 0.0987, 0.6033, 0.4988], ["O", 0.1683, 0.6906, 0.6688], ["Ti", 0.1687, 0.3269, 0.8475], ["O", 0.7877, 0.9034, 0.8697], ["O", 0.1659, 0.4362, 0.6646], ["Zr", 0.1514, 0.9546, 0.8314], ["O", 0.6245, 0.6251, 0.5023], ["O", 0.387, 0.853, 0.9765], ["O", 0.3765, 0.7443, 0.8518], ["O", 0.8227, 0.4398, 0.6534], ["O", 0.4383, 0.4658, 0.5209], ["O", 0.3543, 0.1791, 0.5373], ["O", 0.7325, 0.321, 0.7901], ["O", 0.6081, 0.1505, 0.9673], ["Ti", 0.0296, 0.7687, 0.6463], ["O", 0.4585, 0.1975, 0.6636], ["Zr", 0.8876, 0.3, 0.8863], ["Ti", 0.6873, 0.6868, 0.558], ["O", 0.293, 0.7216, 0.5382], ["O", 0.5001, 0.6369, 0.5843], ["Ti", 0.6197, 0.9372, 0.7644], ["Ti", 0.3564, 0.3396, 0.922], ["O", 0.5317, 0.3164, 0.5847], ["Ti", 0.4412, 0.7896, 0.5532], ["O", 0.9815, 0.9535, 0.8148], ["O", 0.8886, 0.1598, 0.7815], ["O", 0.3644, 0.2899, 0.9771], ["Ti", 0.8349, 0.8694, 0.927], ["O", 0.8043, 0.7446, 0.5314], ["O", 0.4878, 0.458, 0.7445], ["O", 0.6963, 0.6272, 0.6788], ["Ti", 0.5573, 0.6337, 0.6438], ["Ti", 0.6325, 0.2049, 0.7829], ["O", 0.9745, 0.6546, 0.887], ["Zr", 0.3918, 0.1742, 0.5968], ["O", 0.5178, 0.979, 0.6606], ["O", 0.4858, 0.2118, 0.8088], ["O", 0.368, 0.5659, 0.8102], ["O", 0.5593, 0.095, 0.5882], ["O", 0.5958, 0.8318, 0.5466], ["O", 0.6574, 0.7635, 0.6213], ["Zr", 0.4489, 0.3487, 0.6917], ["O", 0.787, 0.9886, 0.5861], ["O", 0.1175, 0.1414, 0.97], ["O", 0.403, 0.876, 0.4979], ["O", 0.3469, 0.1805, 0.897], ["O", 0.2584, 0.5162, 0.585], ["O", 0.2678, 0.9946, 0.9348], ["Ti", 0.7334, 0.7994, 0.8311], ["O", 0.7114, 0.2755, 0.8944], ["O", 0.862, 0.1281, 0.8725], ["Zr", 0.3833, 0.3897, 0.7981], ["O", 0.9715, 0.8361, 0.9506], ["O", 0.8019, 0.3031, 0.5862], ["Zr", 0.9027, 0.3579, 0.7665], ["Ti", 0.1927, 0.7616, 0.7243], ["Ti", 0.8734, 0.5993, 0.8505], ["Ti", 0.4126, 0.1103, 0.8521], ["Ti", 0.8631, 0.2743, 0.6464], ["O", 0.0111, 0.3208, 0.8401], ["O", 0.2605, 0.2288, 0.8165], ["O", 0.3507, 0.7689, 0.7497], ["Ti", 0.1543, 0.3871, 0.6021], ["O", 0.1517, 0.3098, 0.5547], ["O", 0.0532, 0.823, 0.7103], ["O", 0.508, 0.3481, 0.9145], ["O", 0.0453, 0.9394, 0.6345], ["O", 0.1164, 0.0823, 0.8724], ["O", 0.6188, 0.834, 0.7211], ["O", 0.2616, 0.0773, 0.6226], ["Ti", 0.868, 0.9766, 0.6334], ["O", 0.9155, 0.1206, 0.6572], ["O", 0.1788, 0.2982, 0.9058], ["O", 0.5077, 0.5791, 0.889], ["O", 0.2622, 0.8977, 0.6885], ["O", 0.4639, 0.7177, 0.6726], ["O", 0.6933, 0.526, 0.9338], ["O", 0.1599, 0.8334, 0.8819], ["O", 0.7738, 0.4846, 0.7446], ["Ti", 0.6548, 0.2258, 0.5792], ["Ti", 0.0964, 0.5449, 0.69], ["O", 0.4308, 0.8817, 0.5947], ["Ti", 0.742, 0.7864, 0.6816], ["O", 0.7266, 0.9592, 0.6633], ["O", 0.1927, 0.4293, 0.7994], ["O", 0.9765, 0.478, 0.7232], ["Ti", 0.839, 0.5471, 0.6937], ["O", 0.6873, 0.0986, 0.8253], ["O", 0.8927, 0.425, 0.5112], ["Zr", 0.881, 0.4522, 0.5812], ["Zr", 0.6851, 0.1084, 0.8983], ["O", 0.9654, 0.6195, 0.6626], ["O", 0.5787, 0.2664, 0.7249], ["O", 0.1976, 0.0309, 0.7771], ["O", 0.9257, 0.9911, 0.7274], ["Zr", 0.6068, 0.1216, 0.6833], ["O", 0.2931, 0.6965, 0.9215], ["O", 0.055, 0.2565, 0.7531], ["O", 0.3228, 0.3304, 0.6154], ["O", 0.6059, 0.6257, 0.7842], ["O", 0.0659, 0.7456, 0.5914], ["O", 0.1232, 0.1117, 0.6984], ["O", 0.3307, 0.9763, 0.8505], ["O", 0.1793, 0.6018, 0.7392], ["O", 0.8735, 0.8161, 0.6449], ["Zr", 0.9439, 0.8408, 0.7625], ["Zr", 0.1263, 0.587, 0.8019], ["O", 0.8394, 0.7402, 0.7225], ["O", 0.3315, 0.4081, 0.8613], ["O", 0.9939, 0.3265, 0.6226], ["Ti", 0.1254, 0.6997, 0.9063], ["Ti", 0.6143, 0.6861, 0.9212], ["O", 0.1129, 0.7723, 0.7855], ["Zr", 0.3593, 0.8533, 0.9065], ["Zr", 0.1518, 0.6312, 0.5582], ["Ti", 0.1932, 0.1302, 0.9189], ["O", 0.1174, 0.0816, 0.5003], ["O", 0.9684, 0.5307, 0.8074], ["O", 0.5693, 0.6594, 0.9791], ["O", 0.7504, 0.5599, 0.5821], ["Zr", 0.628, 0.4354, 0.8856], ["O", 0.1109, 0.6556, 0.9668], ["O", 0.4735, 0.9763, 0.751], ["Zr", 0.4337, 0.8741, 0.7], ["Zr", 0.4537, 0.7107, 0.7968], ["O", 0.7451, 0.7644, 0.9456]]}, "structure_after_r2scan": {"lattice_angstrom": [[11.782, 0.0, 0.0], [0.0, 11.782, 0.0], [0.0, 0.0, 31.057]], "sites_fractional": [["Ga", 0.0283, 0.0282, 0.4589], ["In", 0.219, 0.2176, 0.499], ["Ga", 0.9989, 0.494, 0.4738], ["In", 0.2664, 0.7623, 0.4732], ["Ga", 0.4686, 0.9753, 0.4638], ["In", 0.7811, 0.2921, 0.4809], ["Ga", 0.518, 0.5187, 0.4772], ["In", 0.74, 0.73, 0.4693], ["As", 0.1226, 0.3592, 0.4341], ["As", 0.3747, 0.1381, 0.4327], ["As", 0.1159, 0.8662, 0.4252], ["As", 0.3898, 0.6256, 0.4269], ["As", 0.6188, 0.3768, 0.4309], ["As", 0.8807, 0.1416, 0.4276], ["As", 0.6188, 0.8738, 0.4257], ["As", 0.8871, 0.6197, 0.4246], ["Ga", 0.0065, 0.256, 0.38], ["In", 0.255, 0.0049, 0.3804], ["Ga", 0.9976, 0.746, 0.3778], ["In", 0.2467, 0.494, 0.3832], ["Ga", 0.5, 0.2479, 0.3819], ["In", 0.7526, 0.0051, 0.3798], ["Ga", 0.4993, 0.7486, 0.3783], ["In", 0.7462, 0.4966, 0.3793], ["As", 0.1151, 0.125, 0.3319], ["As", 0.385, 0.375, 0.3319], ["As", 0.1151, 0.625, 0.3319], ["As", 0.385, 0.875, 0.3319], ["As", 0.6151, 0.125, 0.3319], ["As", 0.885, 0.375, 0.3319], ["As", 0.6151, 0.625, 0.3319], ["As", 0.885, 0.875, 0.3319], ["Ga", 0.0, 0.0, 0.2845], ["In", 0.25, 0.25, 0.2845], ["Ga", 0.0, 0.5, 0.2845], ["In", 0.25, 0.75, 0.2845], ["Ga", 0.5, 0.0, 0.2845], ["In", 0.75, 0.25, 0.2845], ["Ga", 0.5, 0.5, 0.2845], ["In", 0.75, 0.75, 0.2845], ["As", 0.1151, 0.375, 0.2371], ["As", 0.385, 0.125, 0.2371], ["As", 0.1151, 0.875, 0.2371], ["As", 0.385, 0.625, 0.2371], ["As", 0.6151, 0.375, 0.2371], ["As", 0.885, 0.125, 0.2371], ["As", 0.6151, 0.875, 0.2371], ["As", 0.885, 0.625, 0.2371], ["Ga", 0.0, 0.25, 0.1897], ["In", 0.25, 0.0, 0.1897], ["Ga", 0.0, 0.75, 0.1897], ["In", 0.25, 0.5, 0.1897], ["Ga", 0.5, 0.25, 0.1897], ["In", 0.75, 0.0, 0.1897], ["Ga", 0.5, 0.75, 0.1897], ["In", 0.75, 0.5, 0.1897], ["As", 0.1151, 0.125, 0.1423], ["As", 0.385, 0.375, 0.1423], ["As", 0.1151, 0.625, 0.1423], ["As", 0.385, 0.875, 0.1423], ["As", 0.6151, 0.125, 0.1423], ["As", 0.885, 0.375, 0.1423], ["As", 0.6151, 0.625, 0.1423], ["As", 0.885, 0.875, 0.1423], ["Ga", 0.9956, 0.0039, 0.0937], ["In", 0.2479, 0.2541, 0.0908], ["Ga", 0.9994, 0.4975, 0.091], ["In", 0.2432, 0.7547, 0.0959], ["Ga", 0.4996, 0.9989, 0.0978], ["In", 0.749, 0.2561, 0.0932], ["Ga", 0.4962, 0.4978, 0.0947], ["In", 0.7535, 0.75, 0.0939], ["As", 0.118, 0.383, 0.039], ["As", 0.389, 0.1159, 0.0499], ["As", 0.1124, 0.878, 0.0462], ["As", 0.373, 0.6229, 0.0504], ["As", 0.6046, 0.374, 0.0444], ["As", 0.8881, 0.1341, 0.0447], ["As", 0.6134, 0.8808, 0.05], ["As", 0.8795, 0.624, 0.0416], ["Ga", 0.0167, 0.2405, 0.9921], ["In", 0.2731, 0.9769, 0.0018], ["Ga", 0.0116, 0.7441, 0.9982], ["In", 0.2393, 0.5342, 0.9915], ["Ga", 0.5002, 0.2304, 0.9974], ["In", 0.7116, 0.043, 0.0073], ["Ga", 0.4815, 0.7604, 0.0093], ["In", 0.7024, 0.5358, 0.0006], ["O", 0.5855, 0.8314, 0.8123], ["O", 0.7789, 0.9121, 0.7875], ["Ti", 0.172, 0.9964, 0.6595], ["O", 0.669, 0.0741, 0.7444], ["Ti", 0.8523, 0.0493, 0.8199], ["O", 0.9382, 0.2981, 0.946], ["O", 0.6833, 0.2023, 0.5226], ["Ti", 0.9625, 0.128, 0.7192], ["O", 0.5597, 0.4146, 0.8242], ["O", 0.3307, 0.2998, 0.7377], ["O", 0.7247, 0.6693, 0.8684], ["Zr", 0.2062, 0.1809, 0.7533], ["O", 0.7746, 0.0036, 0.946], ["O", 0.0401, 0.4998, 0.5819], ["O", 0.8128, 0.449, 0.8648], ["O", 0.4942, 0.4729, 0.649], ["O", 0.1849, 0.5909, 0.8648], ["Zr", 0.4211, 0.4508, 0.5827], ["O", 0.3134, 0.4855, 0.934], ["O", 0.706, 0.1934, 0.6425], ["Ti", 0.353, 0.5765, 0.8797], ["O", 0.5299, 0.8011, 0.9116], ["Zr", 0.6134, 0.9237, 0.6034], ["O", 0.8691, 0.2619, 0.7094], ["O", 0.5325, 0.0505, 0.8836], ["Ti", 0.6295, 0.4729, 0.774], ["O", 0.8642, 0.7235, 0.8114], ["O", 0.0953, 0.5978, 0.4987], ["O", 0.1684, 0.6815, 0.6699], ["Ti", 0.1682, 0.323, 0.8475], ["O", 0.785, 0.9033, 0.8715], ["O", 0.1654, 0.4298, 0.6632], ["Zr", 0.1533, 0.9472, 0.8319], ["O", 0.6226, 0.6193, 0.5022], ["O", 0.3865, 0.8487, 0.9771], ["O", 0.3788, 0.7374, 0.8527], ["O", 0.8236, 0.4276, 0.6521], ["O", 0.4365, 0.458, 0.5205], ["O", 0.3497, 0.1627, 0.5373], ["O", 0.7346, 0.3143, 0.7905], ["O", 0.609, 0.1464, 0.9678], ["Ti", 0.0295, 0.7598, 0.6471], ["O", 0.4607, 0.1938, 0.663], ["Zr", 0.8888, 0.2955, 0.887], ["Ti", 0.6843, 0.6768, 0.5575], ["O", 0.2915, 0.7137, 0.5376], ["O", 0.4988, 0.6279, 0.5846], ["Ti", 0.6189, 0.9274, 0.7639], ["Ti", 0.3568, 0.3334, 0.9225], ["O", 0.5301, 0.3065, 0.5837], ["Ti", 0.4381, 0.7832, 0.5531], ["O", 0.9827, 0.949, 0.8156], ["O", 0.8883, 0.1548, 0.7818], ["O", 0.363, 0.2859, 0.9778], ["Ti", 0.8351, 0.8657, 0.9283], ["O", 0.8012, 0.7382, 0.5323], ["O", 0.4924, 0.4502, 0.7461], ["O", 0.6996, 0.6172, 0.678], ["Ti", 0.5566, 0.6237, 0.6431], ["Ti", 0.6341, 0.1968, 0.7842], ["O", 0.9799, 0.6445, 0.8856], ["Zr", 0.3901, 0.1638, 0.5963], ["O", 0.5168, 0.972, 0.6611], ["O", 0.4857, 0.2031, 0.8093], ["O", 0.3743, 0.558, 0.8116], ["O", 0.5582, 0.0851, 0.5876], ["O", 0.5921, 0.8245, 0.547], ["O", 0.6558, 0.7547, 0.6215], ["Zr", 0.4532, 0.3423, 0.6936], ["O", 0.7838, 0.9775, 0.5872], ["O", 0.1194, 0.1369, 0.9705], ["O", 0.4, 0.8734, 0.4987], ["O", 0.3477, 0.1752, 0.897], ["O", 0.2562, 0.5089, 0.5844], ["O", 0.2705, 0.9913, 0.935], ["Ti", 0.7344, 0.7974, 0.8327], ["O", 0.714, 0.2699, 0.8964], ["O", 0.8641, 0.1237, 0.8734], ["Zr", 0.3854, 0.3827, 0.7995], ["O", 0.9725, 0.8304, 0.9505], ["O", 0.8019, 0.2922, 0.585], ["Zr", 0.9035, 0.3505, 0.7672], ["Ti", 0.1919, 0.7519, 0.7254], ["Ti", 0.8723, 0.5941, 0.851], ["Ti", 0.4153, 0.1022, 0.853], ["Ti", 0.8641, 0.2629, 0.6449], ["O", 0.0104, 0.3153, 0.8397], ["O", 0.2596, 0.2269, 0.8162], ["O", 0.351, 0.7577, 0.7496], ["Ti", 0.1516, 0.3771, 0.5998], ["O", 0.1491, 0.31, 0.5502], ["O", 0.0517, 0.8123, 0.7114], ["O", 0.5093, 0.3413, 0.9161], ["O", 0.0456, 0.9291, 0.6363], ["O", 0.1181, 0.0757, 0.8724], ["O", 0.6164, 0.8234, 0.7211], ["O", 0.2623, 0.0682, 0.6239], ["Ti", 0.8664, 0.9674, 0.6342], ["O", 0.917, 0.1114, 0.6569], ["O", 0.1798, 0.2931, 0.9059], ["O", 0.511, 0.5739, 0.8899], ["O", 0.2617, 0.8893, 0.6893], ["O", 0.4638, 0.7071, 0.6724], ["O", 0.6943, 0.5212, 0.935], ["O", 0.1622, 0.8281, 0.8832], ["O", 0.7739, 0.4752, 0.7442], ["Ti", 0.653, 0.2163, 0.5782], ["Ti", 0.096, 0.5358, 0.69], ["O", 0.4279, 0.8713, 0.5961], ["Ti", 0.7418, 0.7775, 0.6816], ["O", 0.7269, 0.9499, 0.6645], ["O", 0.1934, 0.4281, 0.8011], ["O", 0.9763, 0.4667, 0.7225], ["Ti", 0.8387, 0.5332, 0.6925], ["O", 0.6891, 0.0964, 0.8269], ["O", 0.8902, 0.4192, 0.5107], ["Zr", 0.8789, 0.4428, 0.5795], ["Zr", 0.6872, 0.1028, 0.8999], ["O", 0.9642, 0.611, 0.6635], ["O", 0.5816, 0.2577, 0.725], ["O", 0.2003, 0.0266, 0.7785], ["O", 0.927, 0.9849, 0.7282], ["Zr", 0.6069, 0.115, 0.6835], ["O", 0.294, 0.6905, 0.9229], ["O", 0.0554, 0.2485, 0.7532], ["O", 0.3167, 0.3192, 0.6109], ["O", 0.6082, 0.6173, 0.7868], ["O", 0.0677, 0.7376, 0.5926], ["O", 0.1243, 0.104, 0.6992], ["O", 0.3334, 0.9687, 0.8513], ["O", 0.1738, 0.5938, 0.7407], ["O", 0.8723, 0.8067, 0.6448], ["Zr", 0.9432, 0.8359, 0.7634], ["Zr", 0.1213, 0.5832, 0.8035], ["O", 0.8357, 0.7397, 0.7242], ["O", 0.3343, 0.4025, 0.8622], ["O", 0.9953, 0.3141, 0.6202], ["Ti", 0.13, 0.6936, 0.9072], ["Ti", 0.6157, 0.6808, 0.9226], ["O", 0.1146, 0.7673, 0.7872], ["Zr", 0.3606, 0.8475, 0.9074], ["Zr", 0.1498, 0.6232, 0.5578], ["Ti", 0.1936, 0.1252, 0.9189], ["O", 0.1168, 0.0784, 0.499], ["O", 0.9644, 0.5233, 0.8067], ["O", 0.5703, 0.6551, 0.9803], ["O", 0.7473, 0.5497, 0.5815], ["Zr", 0.629, 0.4282, 0.8873], ["O", 0.1113, 0.6496, 0.9674], ["O", 0.4725, 0.9651, 0.7509], ["Zr", 0.4336, 0.8636, 0.6996], ["Zr", 0.455, 0.7034, 0.7978], ["O", 0.7464, 0.7604, 0.9476]]}, "definitions": "The barrier for holes is the channel's valence edge less the insulator's, and that for electrons is the insulator's conduction edge less the channel's. By our own rule, the glass's valence edge passes over one filled level for every 20 anions, which in oxides usually puts it 0.2 to 0.7 eV under the highest, and with nitrogen can put it further. Its conduction edge passes over up to as many empty levels that are spread over fewer than ten atoms.", "run_times": ["r²SCAN and HSE06 on the channel's crystal in our DFT code (8 atoms): 279 s on 16 vCPUs (AMD EPYC).", "melt, quench and vibrations of the glass with PET-MAD, 6 runs (105 atoms): 2,243 to 2,755 s each on 4 vCPUs (AMD EPYC).", "r²SCAN relaxation of the glass in our DFT code, 6 runs (105 atoms): 144 to 437 s each on 16 vCPUs (AMD EPYC, Intel Xeon).", "levels of the glass in our DFT code, once with HSE06 and twice with dielectric-dependent PBE0, 6 runs (105 atoms): 324 to 544 s each on 16 vCPUs (AMD EPYC, Intel Xeon).", "melt and quench of the insulator on the channel with PET-MAD, 10 runs (241 atoms): 635 to 1,289 s each on 16 vCPUs (AMD EPYC, Intel Xeon).", "r²SCAN relaxation of the stack in our DFT code, 10 runs (241 atoms): 327 to 1,327 s each on 16 vCPUs (AMD EPYC, Intel Xeon)."]}